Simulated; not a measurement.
{"material": "amorphous SiO₂/largely crystalline HfO₂ with an oxide layer of 75% Ge and 25% Dy", "family": "dipole layers between amorphous silica and largely crystalline hafnia", "design": {"dopant": "Dy", "codopant": "Ge", "share": 75}, "added_cations_1e14_per_cm2": {"Dy": 1.81, "Ge": 5.44}, "method": "Learned potentials made this structure. NEP89 quenched the two films, and PET-MAD relaxed them, and then, with every mass set to 25 u, melted the middle of the stack at 5000 K, held it at 3200 K for 4.5 ps, cooled it to 1400 K in 9 ps and then to 100 K, and relaxed it. r²SCAN in our DFT code at 500 eV (PAW, Γ point, dipole correction) then relaxed it for up to 12 steps, towards 0.12 eV/Å. Atoms tagged 0 stayed where the potentials put them, and those tagged 2 moved as one body. The undoped stacks' and crystalline oxides' values were calculated beforehand in our DFT code, with the same PAW files. A threshold shift is the vacuum step of a blank, which is the same stack with a layer of HfO₂, less this stack's. The learned potential is poor for open 4f shells, so it melted Y in place of Dy, and only the DFT relaxation tells the two apart. There Dy is trivalent, with its 4f electrons held in the core, so their levels are left out of the gap.", "check_against_measurements": "This method missed its check: for six elements, differences between mean shifts were 0.32 V off, where 0.25 was allowed and predicting no change gives 0.44. That supports a large change's direction, and not its size. The other quantities are unchecked. Measured with Dy alone, in other stacks: about −0.25 V from a 1 nm cap, of which an unknown share reached the interface (Van Elshocht et al., Journal of Vacuum Science and Technology B 27, 209, 2009). No measured shift was compared for Ge.", "limits": "There is no silicon channel, gate metal or fixed charge, and the layer was put at the interface by hand. The potentials have no explicit long-range electrostatics. PET-MAD's energies favour large dipoles more than r²SCAN's do, so it probably exaggerates differences between layers. The slab's free faces can set its gap. The melt's height is fixed by an assumed volume for each oxide, which the added thickness mostly repeats.", "note": "This is one small glass. Its step scatters from glass to glass by 0.6 to 1.2 V, depending on the layer, so only the mean of many is a prediction. A state's shares are as our DFT code divides it among the atoms, and another division would give other shares.", "caution": "Some of these results are doubtful; see the notes after them.", "zero_of_the_shifts": "The blank only adds HfO₂ to HfO₂, which should shift nothing, yet its vacuum step lies 0.26 ± 0.05 V from that of the stack with no layer, for an unknown cause. So the zero of these shifts is unsure by about that much, and those from the blank were mostly more negative than the measured ones. This layer's mean shift is negative from the blank and positive from the stack with no layer, so the calculation doesn't show which way it moves a threshold.", "threshold_shift_of_all_cells_V": {"mean": -0.14, "standard_error": 0.072, "cells": 127, "mean_from_the_stack_with_no_layer": 0.128}, "r2SCAN": {"vacuum_step_hafnia_less_silica_eV": -1.615, "slab_gap_eV": 4.015, "highest_filled_state_shares": {"O": 0.95, "Si": 0.02, "Hf": 0.01, "Ge": 0.01, "Dy": 0.01}, "lowest_empty_state_shares": {"O": 0.54, "Si": 0.03, "Hf": 0.23, "Ge": 0.19, "Dy": 0.01}, "threshold_shift_V": -0.28, "largest_force_left_eV_per_angstrom": 0.1, "dopants": {"Dy": {"effective_coordination_number": 5.72, "oxygen_bond_angstrom": 2.314, "share_of_its_oxygens_on_Si": 0.29, "share_of_its_oxygens_on_Hf": 0.79}, "Ge": {"effective_coordination_number": 4.26, "oxygen_bond_angstrom": 1.788, "share_of_its_oxygens_on_Si": 0.41, "share_of_its_oxygens_on_Hf": 0.45}}, "Si_O_Si_bridges": 42, "oxygens_on_one_Si": 12, "O_O_bonds": 0}, "structure_from_the_learned_potentials": {"cell_angstrom": [10.5, 10.5, 29.0], "elements": "O O O O Si Si O Si Si Si Si O O Si O O O O Si O O O Si O O O Si Si O Si Si Si Si O O O O Si O O O Si O Si O O O O Si O O O O O O Si Si O Si O O O O O Si O O O O Si O O Hf O O O O O O O O O O O O O O Hf O Hf O Hf O O Hf O O O O O Hf Hf O Hf O O O O O Hf O Hf Hf Hf O Hf O Hf O Hf O O O O O O Hf Hf Hf O Hf O O O Hf Hf Hf O O O O Hf Hf O Ge O Ge O O Ge Dy Dy O O Ge O O O Ge O O Ge O O O O O", "tags": "11100110101111110100100100100100010101110111101110000011010011101010010111211112112221122211221212112121222222211222121212121112221211212112111211111111111111111111111", "positions_angstrom": [[2.008, 2.707, 11.458], [10.444, 8.4, 11.832], [1.262, 5.127, 11.125], [1.158, 9.436, 7.168], [10.282, 9.322, 7.974], [7.03, 6.137, 12.386], [2.466, 9.07, 14.331], [3.871, 9.848, 6.482], [1.12, 3.864, 12.104], [7.702, 5.45, 6.434], [3.824, 0.211, 9.36], [6.091, 5.718, 13.664], [0.896, 7.04, 9.585], [1.303, 5.08, 14.81], [4.67, 8.637, 12.678], [10.085, 3.313, 12.163], [6.388, 6.367, 6.234], [2.551, 0.641, 10.219], [8.786, 3.986, 8.827], [4.925, 8.612, 6.312], [10.242, 4.638, 9.058], [4.45, 1.598, 8.804], [5.206, 7.167, 6.995], [7.613, 2.381, 12.554], [5.641, 7.363, 8.56], [8.546, 9.056, 5.394], [6.002, 6.317, 15.194], [4.771, 2.083, 7.29], [7.656, 3.997, 5.699], [1.049, 5.432, 9.564], [1.164, 9.407, 5.556], [3.706, 4.853, 7.89], [9.131, 0.048, 5.797], [4.818, 4.941, 9.09], [3.899, 6.18, 6.955], [8.193, 3.51, 10.244], [9.299, 10.493, 7.427], [8.524, 3.544, 11.835], [4.176, 7.044, 10.636], [6.052, 7.957, 15.049], [9.624, 7.906, 7.514], [10.195, 9.841, 12.542], [2.365, 8.69, 11.121], [7.938, 0.932, 13.275], [4.682, 9.726, 10.333], [0.422, 7.996, 5.148], [10.362, 9.589, 14.144], [6.481, 5.978, 10.864], [5.333, 6.319, 9.782], [3.931, 3.467, 7.059], [6.352, 2.299, 7.158], [4.395, 0.877, 6.247], [0.125, 0.099, 5.091], [2.744, 9.601, 5.297], [1.777, 4.238, 13.505], [2.15, 1.136, 11.694], [9.46, 7.758, 5.878], [0.753, 0.45, 12.077], [7.792, 2.586, 6.505], [8.871, 6.288, 5.658], [8.21, 5.021, 12.456], [5.589, 0.668, 17.902], [7.364, 7.726, 12.619], [8.246, 1.367, 5.515], [3.981, 8.538, 11.218], [8.867, 2.793, 7.716], [3.181, 0.873, 12.922], [2.251, 5.004, 8.589], [7.91, 5.144, 8.039], [0.897, 8.356, 10.508], [3.472, 9.816, 8.07], [0.167, 9.45, 9.532], [10.129, 0.515, 15.934], [2.908, 7.706, 18.326], [1.318, 9.469, 23.907], [5.514, 9.563, 19.85], [0.296, 6.001, 20.229], [3.913, 2.677, 16.46], [8.198, 4.158, 18.153], [6.56, 5.971, 23.909], [3.003, 9.474, 20.224], [5.552, 4.281, 17.984], [1.632, 7.718, 22.09], [9.375, 9.474, 23.857], [9.372, 5.978, 23.864], [8.067, 0.778, 18.536], [8.272, 2.583, 20.24], [5.413, 0.721, 23.478], [4.162, 4.228, 21.897], [8.004, 5.974, 22.387], [5.557, 2.437, 19.865], [4.415, 7.752, 19.727], [4.162, 0.721, 21.892], [6.888, 4.223, 22.094], [6.903, 5.928, 18.381], [6.887, 0.722, 22.093], [3.014, 5.967, 20.286], [4.118, 5.981, 23.855], [8.216, 5.966, 20.115], [10.269, 4.732, 15.057], [5.416, 4.222, 23.481], [4.205, 0.751, 19.725], [6.886, 7.723, 22.096], [4.379, 4.174, 19.845], [1.635, 0.721, 22.09], [9.414, 0.722, 21.903], [9.374, 2.472, 23.858], [6.561, 9.473, 23.909], [1.633, 4.225, 22.084], [2.75, 9.47, 22.374], [4.119, 9.474, 23.847], [9.692, 0.781, 19.76], [1.691, 9.463, 18.51], [0.17, 0.72, 23.484], [9.414, 4.225, 21.904], [5.412, 7.722, 23.482], [0.267, 2.458, 19.718], [0.17, 4.221, 23.485], [7.153, 5.74, 16.191], [0.168, 7.72, 23.488], [0.263, 9.428, 19.988], [1.316, 5.967, 23.908], [8.184, 9.277, 20.155], [1.317, 2.474, 23.901], [5.516, 5.947, 19.913], [3.09, 2.506, 20.232], [7.008, 2.482, 18.515], [2.753, 5.972, 22.376], [8.002, 9.473, 22.386], [4.12, 2.473, 23.846], [9.66, 4.196, 19.741], [6.561, 2.472, 23.905], [8.669, 9.628, 16.709], [2.867, 0.6, 18.227], [8.004, 2.472, 22.384], [9.582, 7.652, 19.88], [2.752, 2.474, 22.371], [8.353, 7.58, 18.105], [0.442, 4.524, 18.189], [9.415, 7.719, 21.903], [3.091, 4.49, 18.278], [1.665, 6.007, 18.745], [7.032, 9.44, 18.477], [4.162, 7.721, 21.894], [5.187, 1.456, 16.338], [8.763, 10.497, 12.235], [2.833, 0.258, 14.544], [2.218, 4.531, 16.056], [1.705, 6.64, 14.532], [3.956, 4.436, 16.688], [8.615, 3.732, 15.758], [1.471, 2.532, 17.675], [0.315, 7.554, 18.179], [5.854, 7.727, 18.162], [6.211, 8.774, 13.49], [4.447, 0.28, 15.307], [9.888, 7.332, 15.374], [6.665, 10.461, 13.653], [0.982, 8.212, 14.854], [9.985, 2.37, 16.659], [6.703, 2.361, 16.321], [9.602, 8.128, 16.852], [4.573, 5.801, 15.808], [0.829, 9.144, 16.448], [0.294, 0.461, 18.013], [8.783, 1.362, 14.589], [1.58, 1.119, 15.434]]}, "structure_after_r2SCAN": {"cell_angstrom": [10.5, 10.5, 29.0], "elements": "O O O O Si Si O Si Si Si Si O O Si O O O O Si O O O Si O O O Si Si O Si Si Si Si O O O O Si O O O Si O Si O O O O Si O O O O O O Si Si O Si O O O O O Si O O O O Si O O Hf O O O O O O O O O O O O O O Hf O Hf O Hf O O Hf O O O O O Hf Hf O Hf O O O O O Hf O Hf Hf Hf O Hf O Hf O Hf O O O O O O Hf Hf Hf O Hf O O O Hf Hf Hf O O O O Hf Hf O Ge O Ge O O Ge Dy Dy O O Ge O O O Ge O O Ge O O O O O", "tags": "11100110101111110100100100100100010101110111101110000011010011101010010111211112112221122211221212112121222222211222121212121112221211212112111211111111111111111111111", "positions_angstrom": [[1.789, 2.643, 11.465], [10.228, 8.355, 11.784], [1.21, 5.082, 11.145], [1.158, 9.436, 7.168], [10.282, 9.322, 7.974], [6.816, 6.126, 12.457], [2.111, 9.002, 14.393], [3.871, 9.848, 6.482], [0.928, 3.819, 12.101], [7.702, 5.45, 6.434], [3.759, 0.234, 9.364], [5.795, 5.706, 13.671], [0.831, 7.001, 9.607], [0.88, 5.062, 14.769], [4.45, 8.545, 12.693], [9.877, 3.323, 12.123], [6.388, 6.367, 6.234], [2.44, 0.652, 10.175], [8.786, 3.986, 8.827], [4.925, 8.612, 6.312], [10.253, 4.582, 9.068], [4.45, 1.598, 8.804], [5.206, 7.167, 6.995], [7.381, 2.34, 12.438], [5.641, 7.363, 8.56], [8.546, 9.056, 5.394], [5.626, 6.294, 15.196], [4.771, 2.083, 7.29], [7.656, 3.997, 5.699], [1.043, 5.4, 9.577], [1.164, 9.407, 5.556], [3.706, 4.853, 7.89], [9.131, 0.048, 5.797], [4.8, 4.948, 9.096], [3.899, 6.18, 6.955], [8.08, 3.569, 10.21], [9.299, 10.493, 7.427], [8.314, 3.536, 11.814], [4.013, 7.082, 10.528], [5.708, 7.937, 15.083], [9.624, 7.906, 7.514], [9.926, 9.801, 12.466], [2.204, 8.696, 11.17], [7.653, 0.904, 13.198], [4.551, 9.753, 10.397], [0.422, 7.996, 5.148], [10.029, 9.567, 14.079], [6.332, 6.049, 10.916], [5.242, 6.355, 9.778], [3.931, 3.467, 7.059], [6.352, 2.299, 7.158], [4.395, 0.877, 6.247], [0.125, 0.099, 5.091], [2.744, 9.601, 5.297], [1.48, 4.158, 13.557], [1.919, 1.064, 11.644], [9.46, 7.758, 5.878], [0.491, 0.392, 11.962], [7.792, 2.586, 6.505], [8.871, 6.288, 5.658], [7.946, 4.96, 12.522], [5.102, 0.698, 17.894], [7.183, 7.698, 12.748], [8.246, 1.367, 5.515], [3.817, 8.534, 11.211], [8.867, 2.793, 7.716], [2.87, 0.77, 12.922], [2.251, 5.004, 8.589], [7.91, 5.144, 8.039], [0.768, 8.318, 10.522], [3.472, 9.816, 8.07], [0.117, 9.436, 9.533], [9.74, 0.496, 15.902], [2.419, 7.673, 18.309], [0.796, 9.438, 23.888], [5.008, 9.546, 19.815], [-0.202, 5.977, 20.204], [3.453, 2.684, 16.409], [7.734, 4.117, 18.144], [6.039, 5.94, 23.89], [2.499, 9.446, 20.207], [5.082, 4.252, 17.976], [1.111, 7.688, 22.071], [8.854, 9.443, 23.838], [8.85, 5.947, 23.845], [7.576, 0.742, 18.521], [7.766, 2.553, 20.225], [4.891, 0.69, 23.459], [3.641, 4.197, 21.878], [7.483, 5.943, 22.368], [5.063, 2.416, 19.86], [3.913, 7.72, 19.706], [3.641, 0.69, 21.873], [6.367, 4.192, 22.075], [6.422, 5.904, 18.376], [6.366, 0.691, 22.074], [2.5, 5.933, 20.267], [3.597, 5.95, 23.836], [7.712, 5.944, 20.094], [9.855, 4.675, 14.991], [4.895, 4.192, 23.462], [3.712, 0.733, 19.709], [6.365, 7.692, 22.077], [3.889, 4.147, 19.835], [1.114, 0.69, 22.071], [8.893, 0.691, 21.884], [8.853, 2.441, 23.839], [6.04, 9.442, 23.89], [1.112, 4.194, 22.065], [2.229, 9.439, 22.354], [3.598, 9.442, 23.828], [9.192, 0.738, 19.739], [1.208, 9.436, 18.49], [-0.352, 0.69, 23.466], [8.892, 4.194, 21.886], [4.891, 7.691, 23.463], [-0.239, 2.415, 19.717], [-0.351, 4.19, 23.466], [6.745, 5.711, 16.222], [-0.354, 7.688, 23.469], [-0.238, 9.387, 19.965], [0.795, 5.936, 23.889], [7.673, 9.246, 20.142], [0.796, 2.443, 23.882], [5.016, 5.914, 19.906], [2.574, 2.484, 20.197], [6.52, 2.457, 18.508], [2.232, 5.941, 22.357], [7.481, 9.442, 22.367], [3.598, 2.442, 23.827], [9.17, 4.163, 19.729], [6.04, 2.441, 23.886], [8.242, 9.631, 16.647], [2.392, 0.564, 18.214], [7.483, 2.441, 22.365], [9.086, 7.624, 19.857], [2.23, 2.443, 22.352], [7.858, 7.592, 18.078], [-0.032, 4.465, 18.198], [8.894, 7.688, 21.884], [2.629, 4.463, 18.266], [1.17, 5.969, 18.711], [6.532, 9.421, 18.46], [3.64, 7.69, 21.875], [4.743, 1.476, 16.31], [8.491, 10.459, 12.174], [2.454, 0.196, 14.542], [1.765, 4.648, 16.09], [1.228, 6.616, 14.398], [3.496, 4.44, 16.67], [8.202, 3.699, 15.766], [1.013, 2.491, 17.724], [-0.185, 7.515, 18.152], [5.358, 7.691, 18.169], [5.964, 8.74, 13.528], [4.073, 0.262, 15.29], [9.458, 7.317, 15.346], [6.38, 10.443, 13.606], [0.57, 8.184, 14.833], [9.575, 2.342, 16.65], [6.274, 2.346, 16.299], [9.124, 8.109, 16.819], [4.184, 5.765, 15.766], [0.402, 9.113, 16.433], [-0.171, 0.441, 18.008], [8.441, 1.364, 14.536], [1.192, 1.072, 15.415]]}, "notes_on_the_results": {"known_limit": "Where our DFT code holds a lanthanide's 4f shell in the core, it uses pslibrary's PAW files with an added f projector. That projector was set by agreement with VASP, so a repeat in VASP isn't wholly independent. "}, "run_times": ["melt and quench of 2 cells with the learned potential PET-MAD, 64 runs (167 atoms): 2,056 to 4,812 s each on 4 vCPUs (AMD EPYC, Intel Xeon).", "r²SCAN relaxation in our DFT code, 127 runs (167 atoms): 103 to 2,742 s each on 16 vCPUs (AMD EPYC, Intel Xeon).", "HSE06 single point in our DFT code, 4 runs (167 atoms): 572 to 2,752 s each on 16 vCPUs (AMD EPYC, Intel Xeon)."]}